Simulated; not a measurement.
{"formula": "Mg14MnVO16", "space_group": "P4/mmm", "property": "infrared spectrum", "method": {"name": "r²SCAN+U (U = 1.7 eV on Mn and 1 eV on V), from the harmonic vibrations at Γ and the Born charges, with those charges from Berry phases, and with the electronic permittivity in HSE06", "program": "dft", "known_error": "In our tests of r²SCAN on 200 measured infrared and Raman lines of 41 crystals, half of the frequencies were within 1.6% and nine in ten within 7%, soft ones worst, but no intensity was compared with a measurement; none of those tests was on a magnet."}, "notes": ["In our tests HSE06's electronic permittivity was 5% below the measured one in MnO, and 7 to 25% below PBEsol+U's in four oxides.", "Only a few kinds of bond are examined in naming a mode's motion, so it may also stretch others.", "The lines are at their harmonic, transverse frequencies. Stability away from Γ wasn't calculated. Intensities are areas, averaged over directions and for a mole of the formula as it's written. A relative one has the largest as 100, and is null where symmetry forbids the line. Brackets give the direction of the field that is absorbed. Only the main shares of the kinetic energy are given.", "The remaining notes are on the crystal's structure and ground state.", "In our tests on oxides, the gap in r²SCAN with a U missed measured ones by 0.5 eV on average, and was about as often too wide as too narrow.", "r²SCAN+U can choose the wrong magnetic order, or give one to a crystal that really has none."], "caution": "The crystal's structure or ground state is in some doubt; see the notes after the results.", "structure": {"cell": {"a": 8.465, "c": 4.233}, "sites": [["Mg", "2e", 0, 0.5, 0.5], ["Mg", "4k", 0.2506, 0.2506, 0.5], ["Mg", "4l", 0.2521, 0, 0], ["Mg", "4n", 0.2492, 0.5, 0], ["Mn", "1b", 0, 0, 0.5], ["V", "1d", 0.5, 0.5, 0.5], ["O", "1a", 0, 0, 0], ["O", "1c", 0.5, 0.5, 0], ["O", "2f", 0, 0.5, 0], ["O", "4j", 0.25, 0.25, 0], ["O", "4m", 0.2568, 0, 0.5], ["O", "4o", 0.2462, 0.5, 0.5]], "relaxed_in": "r²SCAN+U (U = 1.7 eV on Mn and 1 eV on V)", "starting_structure": "a calculated one from the Materials Project"}, "values": {"infrared_active_lines": 30, "strongest_line_cm-1": 390, "its_intensity_km_per_mol": 9513, "total_intensity_km_per_mol": 19231, "highest_polar_longitudinal_frequency_cm-1": 707, "lines": [{"frequency_cm-1": 171, "symmetry": "A2u (∥ c)", "relative_intensity": 0, "raman_active": false, "kinetic_energy": "Mn 50%, V 19%, O 17%"}, {"frequency_cm-1": 183, "symmetry": "Eu (⊥ c)", "relative_intensity": 0, "raman_active": false, "kinetic_energy": "Mn 51%, Mg 25%"}, {"frequency_cm-1": 205, "symmetry": "B2g", "relative_intensity": null, "raman_active": true, "kinetic_energy": "Mg 69%, O 31%"}, {"frequency_cm-1": 213, "symmetry": "Eg", "relative_intensity": null, "raman_active": true, "kinetic_energy": "Mg 72%, O 28%"}, {"frequency_cm-1": 216, "symmetry": "B2u", "relative_intensity": null, "raman_active": false, "kinetic_energy": "Mg 74%, O 26%"}, {"frequency_cm-1": 220, "symmetry": "A2g", "relative_intensity": null, "raman_active": false, "kinetic_energy": "Mg 74%, O 26%"}, {"frequency_cm-1": 229, "symmetry": "A2u (∥ c)", "relative_intensity": 0, "raman_active": false, "kinetic_energy": "V 40%, Mn 23%, O 19%"}, {"frequency_cm-1": 231, "symmetry": "Eu (⊥ c)", "relative_intensity": 0, "raman_active": false, "kinetic_energy": "Mg 34%, V 31%, Mn 21%"}, {"frequency_cm-1": 254, "symmetry": "A2g", "relative_intensity": null, "raman_active": false, "kinetic_energy": "Mg 90%"}, {"frequency_cm-1": 260, "symmetry": "B1g", "relative_intensity": null, "raman_active": true, "kinetic_energy": "Mg 97%"}, {"frequency_cm-1": 277, "symmetry": "Eu (⊥ c)", "relative_intensity": 0, "raman_active": false, "kinetic_energy": "Mg 80%, O 19%"}, {"frequency_cm-1": 286, "symmetry": "B2u", "relative_intensity": null, "raman_active": false, "kinetic_energy": "Mg 85%"}, {"frequency_cm-1": 286, "symmetry": "Eu (⊥ c)", "relative_intensity": 0, "raman_active": false, "kinetic_energy": "Mg 85%, O 15%"}, {"frequency_cm-1": 295, "symmetry": "Eu (⊥ c)", "relative_intensity": 2, "raman_active": false, "kinetic_energy": "Mg 44%, V 27%, O 19%"}, {"frequency_cm-1": 302, "symmetry": "A2u (∥ c)", "relative_intensity": 0, "raman_active": false, "kinetic_energy": "Mg 89%"}, {"frequency_cm-1": 313, "symmetry": "Eg", "relative_intensity": null, "raman_active": true, "kinetic_energy": "Mg 89%"}, {"frequency_cm-1": 319, "symmetry": "B1u", "relative_intensity": null, "raman_active": false, "kinetic_energy": "Mg 93%"}, {"frequency_cm-1": 321, "symmetry": "Eu (⊥ c)", "relative_intensity": 3, "raman_active": false, "kinetic_energy": "Mg 75%, O 22%"}, {"frequency_cm-1": 322, "symmetry": "B1g", "relative_intensity": null, "raman_active": true, "kinetic_energy": "Mg 72%, O 28%"}, {"frequency_cm-1": 322, "symmetry": "A1g", "relative_intensity": null, "raman_active": true, "kinetic_energy": "Mg 72%, O 28%"}, {"frequency_cm-1": 327, "symmetry": "A2u (∥ c)", "relative_intensity": 1, "raman_active": false, "kinetic_energy": "Mg 72%"}, {"frequency_cm-1": 334, "symmetry": "A1g", "relative_intensity": null, "raman_active": true, "kinetic_energy": "Mg 99%"}, {"frequency_cm-1": 339, "symmetry": "B1g", "relative_intensity": null, "raman_active": true, "kinetic_energy": "Mg 99%"}, {"frequency_cm-1": 349, "symmetry": "Eu (⊥ c)", "relative_intensity": 6, "raman_active": false, "kinetic_energy": "O 79%, Mg 19%", "motion": "stretches Mg–O"}, {"frequency_cm-1": 353, "symmetry": "A2g", "relative_intensity": null, "raman_active": false, "kinetic_energy": "O 87%", "motion": "stretches Mg–O"}, {"frequency_cm-1": 365, "symmetry": "B2g", "relative_intensity": null, "raman_active": true, "kinetic_energy": "Mg 98%"}, {"frequency_cm-1": 368, "symmetry": "Eu (⊥ c)", "relative_intensity": 0, "raman_active": false, "kinetic_energy": "Mg 92%"}, {"frequency_cm-1": 368, "symmetry": "Eg", "relative_intensity": null, "raman_active": true, "kinetic_energy": "Mg 99%"}, {"frequency_cm-1": 369, "symmetry": "B2u", "relative_intensity": null, "raman_active": false, "kinetic_energy": "Mg 99%"}, {"frequency_cm-1": 371, "symmetry": "A2g", "relative_intensity": null, "raman_active": false, "kinetic_energy": "Mg 97%"}, {"frequency_cm-1": 379, "symmetry": "A2u (∥ c)", "relative_intensity": 58, "raman_active": false, "kinetic_energy": "O 61%, Mg 39%", "motion": "stretches Mg–O"}, {"frequency_cm-1": 381, "symmetry": "Eu (⊥ c)", "relative_intensity": 7, "raman_active": false, "kinetic_energy": "Mg 66%, O 22%"}, {"frequency_cm-1": 390, "symmetry": "Eu (⊥ c)", "relative_intensity": 100, "raman_active": false, "kinetic_energy": "O 56%, Mg 43%", "motion": "stretches Mg–O"}, {"frequency_cm-1": 392, "symmetry": "B2g", "relative_intensity": null, "raman_active": true, "kinetic_energy": "O 65%, Mg 35%", "motion": "stretches Mg–O"}, {"frequency_cm-1": 399, "symmetry": "B2u", "relative_intensity": null, "raman_active": false, "kinetic_energy": "O 73%, Mg 27%", "motion": "stretches Mg–O"}, {"frequency_cm-1": 400, "symmetry": "Eg", "relative_intensity": null, "raman_active": true, "kinetic_energy": "O 72%, Mg 28%", "motion": "stretches Mg–O"}, {"frequency_cm-1": 401, "symmetry": "B2g", "relative_intensity": null, "raman_active": true, "kinetic_energy": "Mg 65%, O 35%"}, {"frequency_cm-1": 406, "symmetry": "A2u (∥ c)", "relative_intensity": 0, "raman_active": false, "kinetic_energy": "Mg 97%"}, {"frequency_cm-1": 407, "symmetry": "A2g", "relative_intensity": null, "raman_active": false, "kinetic_energy": "O 74%, Mg 26%", "motion": "stretches Mg–O"}, {"frequency_cm-1": 409, "symmetry": "Eu (⊥ c)", "relative_intensity": 0, "raman_active": false, "kinetic_energy": "O 88%", "motion": "stretches Mg–O"}, {"frequency_cm-1": 415, "symmetry": "Eu (⊥ c)", "relative_intensity": 0, "raman_active": false, "kinetic_energy": "Mg 77%, O 23%"}, {"frequency_cm-1": 417, "symmetry": "B1g", "relative_intensity": null, "raman_active": true, "kinetic_energy": "O 97%"}, {"frequency_cm-1": 418, "symmetry": "A1g", "relative_intensity": null, "raman_active": true, "kinetic_energy": "Mg 81%, O 19%"}, {"frequency_cm-1": 425, "symmetry": "A2u (∥ c)", "relative_intensity": 0, "raman_active": false, "kinetic_energy": "O 84%", "motion": "stretches Mg–O"}, {"frequency_cm-1": 426, "symmetry": "B2u", "relative_intensity": null, "raman_active": false, "kinetic_energy": "O 85%", "motion": "stretches Mg–O"}, {"frequency_cm-1": 430, "symmetry": "Eu (⊥ c)", "relative_intensity": 0, "raman_active": false, "kinetic_energy": "O 78%, Mg 21%", "motion": "stretches Mg–O"}, {"frequency_cm-1": 433, "symmetry": "Eg", "relative_intensity": null, "raman_active": true, "kinetic_energy": "O 89%", "motion": "stretches Mg–O"}, {"frequency_cm-1": 440, "symmetry": "Eu (⊥ c)", "relative_intensity": 0, "raman_active": false, "kinetic_energy": "O 91%", "motion": "stretches Mg–O"}, {"frequency_cm-1": 440, "symmetry": "A2u (∥ c)", "relative_intensity": 0, "raman_active": false, "kinetic_energy": "O 90%", "motion": "stretches Mg–O"}, {"frequency_cm-1": 446, "symmetry": "B1u", "relative_intensity": null, "raman_active": false, "kinetic_energy": "O 93%", "motion": "stretches Mg–O"}, {"frequency_cm-1": 460, "symmetry": "A1g", "relative_intensity": null, "raman_active": true, "kinetic_energy": "O 96%"}, {"frequency_cm-1": 466, "symmetry": "Eu (⊥ c)", "relative_intensity": 10, "raman_active": false, "kinetic_energy": "O 79%", "motion": "stretches Mg–O"}, {"frequency_cm-1": 470, "symmetry": "B1g", "relative_intensity": null, "raman_active": true, "kinetic_energy": "O 97%"}, {"frequency_cm-1": 475, "symmetry": "B2g", "relative_intensity": null, "raman_active": true, "kinetic_energy": "O 99%", "motion": "stretches Mg–O"}, {"frequency_cm-1": 484, "symmetry": "Eg", "relative_intensity": null, "raman_active": true, "kinetic_energy": "O 100%", "motion": "stretches Mg–O"}, {"frequency_cm-1": 493, "symmetry": "A2g", "relative_intensity": null, "raman_active": false, "kinetic_energy": "O 100%", "motion": "stretches Mg–O"}, {"frequency_cm-1": 494, "symmetry": "B2u", "relative_intensity": null, "raman_active": false, "kinetic_energy": "O 100%", "motion": "stretches Mg–O"}, {"frequency_cm-1": 498, "symmetry": "A2u (∥ c)", "relative_intensity": 2, "raman_active": false, "kinetic_energy": "O 93%", "motion": "stretches Mn–O"}, {"frequency_cm-1": 498, "symmetry": "Eu (⊥ c)", "relative_intensity": 0, "raman_active": false, "kinetic_energy": "O 87%", "motion": "stretches Mg–O"}, {"frequency_cm-1": 531, "symmetry": "Eu (⊥ c)", "relative_intensity": 5, "raman_active": false, "kinetic_energy": "O 94%"}, {"frequency_cm-1": 532, "symmetry": "A2u (∥ c)", "relative_intensity": 2, "raman_active": false, "kinetic_energy": "O 85%"}, {"frequency_cm-1": 541, "symmetry": "A2u (∥ c)", "relative_intensity": 3, "raman_active": false, "kinetic_energy": "O 94%"}, {"frequency_cm-1": 572, "symmetry": "B2g", "relative_intensity": null, "raman_active": true, "kinetic_energy": "O 68%, Mg 32%"}, {"frequency_cm-1": 576, "symmetry": "Eu (⊥ c)", "relative_intensity": 0, "raman_active": false, "kinetic_energy": "O 81%, Mg 16%"}, {"frequency_cm-1": 594, "symmetry": "Eu (⊥ c)", "relative_intensity": 0, "raman_active": false, "kinetic_energy": "O 73%, Mg 24%"}, {"frequency_cm-1": 615, "symmetry": "A1g", "relative_intensity": null, "raman_active": true, "kinetic_energy": "O 82%, Mg 18%"}, {"frequency_cm-1": 631, "symmetry": "A1g", "relative_intensity": null, "raman_active": true, "kinetic_energy": "O 74%, Mg 26%"}, {"frequency_cm-1": 635, "symmetry": "B1g", "relative_intensity": null, "raman_active": true, "kinetic_energy": "O 75%, Mg 25%"}]}, "ground_state": {"method": "r²SCAN+U", "program": "dft", "energy_above_hull_meV_per_atom": 20, "magnetic_order": "antiferromagnetic"}, "notes_on_the_results": {"notes": ["By symmetry, the optical modes are 6A1g + 6B1g + 6B2g + 6Eg, seen in Raman spectra alone; 11A2u + 19Eu, seen in infrared spectra alone; and 6A2g + 2B1u + 6B2u, seen in neither.", "The Born charges, as means over directions and each element's atoms, are 2.02 for Mg, 2.22 for Mn, 1.66 for V and −2.01 for O. A line's dipole needn't follow from the mean Born charges, since their principal values run from −2.68 to −1.58 for O.", "The remaining notes are on the crystal's structure and ground state.", "The lowest calculated mixture of competing phases rests on the fitted energy of Mn, with which that metal's compounds are usually off by 0.1 eV for each of its atoms, and seldom by over 0.3. Alloys and other metal-rich compounds of Mn are left out in r²SCAN+U, and one of them might lower the mixture."]}, "run_times": {"this_property": ["r²SCAN+U finite-difference Γ-point phonons with their ground state (64 atoms, 36 k-points, spin-polarised): 22 min on 16 vCPUs (Intel Xeon).", "r²SCAN+U single point with Berry-phase polarisation, 31 runs (64 atoms, 4×4×4 k-mesh, spin-polarised): 21 s to 4.1 min each on 16 vCPUs, summing to 64 min.", "HSE06 single point (64 atoms, 3×3×3 k-mesh, spin-polarised): 89 s on 16 vCPUs (AMD EPYC).", "HSE06 DFPT permittivity and Born charges with their ground state (64 atoms, 3×3×3 k-mesh, further k-points of its own for the field's response, spin-polarised): 34 min on 32 vCPUs (AMD EPYC).", "Together these used 41 vCPU-hours."]}}